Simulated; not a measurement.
{"formula": "PrHo3S6", "space_group": "P2_1/m", "property": "electric field gradients and quadrupole couplings", "method": {"name": "r²SCAN", "program": "our DFT code", "known_error": "In our tests on 74 crystals, 83 quadrupole couplings of various elements lay typically 10% from the measured ones, and within 25% four times in five, though small ones can be far off."}, "notes": ["The gradients are for atoms at rest. Vzz is the tensor's principal value of largest size. A coupling is the size of eQVzz/h, for the isotope's tabulated quadrupole moment Q (Stone, IAEA, INDC(NDS)-0833, 2021). A site's number counts its element's sites in the structure's order.", "Any hyperfine field from the 4f moments of Pr and Ho is left out.", "The remaining notes are on the crystal's structure and ground state.", "Pr and Ho are calculated as trivalent, with their 4f electrons held in the core, so those moments and levels are left out. Their PAW files are pslibrary's, regenerated with an added f projector that was set by agreement with VASP.", "The gap in r²SCAN is typically 20 to 30% too narrow, by our tests."], "caution": "Some of these results are doubtful; see the notes after them.", "values": {"sites": {"Pr": {"Vzz_1e21_V_per_m2": null}, "Ho1": {"Vzz_1e21_V_per_m2": null}, "Ho2": {"Vzz_1e21_V_per_m2": null}, "Ho3": {"Vzz_1e21_V_per_m2": null}, "S1": {"Vzz_1e21_V_per_m2": -3.03, "asymmetry": 0.08, "Vzz_axis": "towards a neighbouring Pr", "isotope": "33S", "quadrupole_coupling_size_MHz": 5.09, "highest_NQR_line_MHz": 2.55}, "S2": {"Vzz_1e21_V_per_m2": 0.67, "asymmetry": 0.91, "Vzz_axis": "at 60° to its shortest bond (to Ho)", "isotope": "33S", "quadrupole_coupling_size_MHz": 1.13, "highest_NQR_line_MHz": 0.64}, "S3": {"Vzz_1e21_V_per_m2": 1.0, "asymmetry": 0.14, "Vzz_axis": "at 82° to its shortest bond (to Ho)", "isotope": "33S", "quadrupole_coupling_size_MHz": 1.67, "highest_NQR_line_MHz": 0.84}, "S4": {"Vzz_1e21_V_per_m2": -2.37, "asymmetry": 0.33, "Vzz_axis": "along c (towards a neighbouring Ho)", "isotope": "33S", "quadrupole_coupling_size_MHz": 3.98, "highest_NQR_line_MHz": 2.03}, "S5": {"Vzz_1e21_V_per_m2": -1.65, "asymmetry": 0.87, "Vzz_axis": "along b", "isotope": "33S", "quadrupole_coupling_size_MHz": 2.77, "highest_NQR_line_MHz": 1.55}, "S6": {"Vzz_1e21_V_per_m2": -3.56, "asymmetry": 0.1, "Vzz_axis": "towards a neighbouring Ho", "isotope": "33S", "quadrupole_coupling_size_MHz": 5.97, "highest_NQR_line_MHz": 2.99}}}, "structure": {"cell": {"a": 11.043, "b": 3.979, "c": 11.321, "beta": 108.8}, "sites": [["Pr", "2e", 0.0497, 0.25, 0.1954], ["Ho", "2e", 0.1615, 0.25, 0.5871], ["Ho", "2e", 0.4421, 0.25, 0.3328], ["Ho", "2e", 0.6797, 0.25, 0.0019], ["S", "2e", 0.1195, 0.25, 0.9635], ["S", "2e", 0.3943, 0.25, 0.558], ["S", "2e", 0.4778, 0.25, 0.1115], ["S", "2e", 0.7332, 0.25, 0.7715], ["S", "2e", 0.8024, 0.25, 0.2514], ["S", "2e", 0.918, 0.25, 0.5928]], "relaxed_in": "r²SCAN", "starting_structure": "a calculated one from the Materials Project"}, "ground_state": {"method": "r²SCAN", "program": "our DFT code", "energy_above_hull_meV_per_atom": 0, "magnetic_order_without_4f_moments": "none"}, "notes_on_the_results": {"notes": ["In 10²¹ V/m², Vzz comes out as −3.08 (asymmetry 0.53) at Pr, +5.67 (asymmetry 0.34) at Ho1, +6.46 (asymmetry 0.77) at Ho2 and −7.55 (asymmetry 0.14) at Ho3. That isn't given as a value, since the 4f electrons are frozen as a round shell, which leaves out their own gradient.", "By Löwdin's projections, S1's p orbital along the axis of Vzz holds 1.64 electrons, and the two across it 1.58 each on average; S4's p orbital along the axis of Vzz holds 1.64 electrons, and the two across it 1.59 each on average; S6's p orbital along the axis of Vzz holds 1.65 electrons, and the two across it 1.58 each on average. These counts move charge from anions to cations, so they compare only between sites with like neighbours, and to about 0.03 electron. In our tests an imbalance of under 0.2 electron followed the gradient poorly.", "Where the asymmetry is near 1, Vzz's sign and axis say little."]}, "run_times": {"this_property": ["Our DFT code, r²SCAN single point with electric field gradients (20 atoms, 90 k-points): 11 s on 16 vCPUs (AMD EPYC).", "Our DFT code, r²SCAN single point (20 atoms, 90 k-points): 21 s on 16 vCPUs (Intel Xeon).", "Together these used 8.5 vCPU-minutes."]}}